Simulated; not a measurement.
{"formula": "K2LaSbTe4", "space_group": "P2/m", "property": "Bader charges", "method": {"name": "r²SCAN+rVV10, with Bader's analysis of the density", "program": "our DFT code", "known_error": "In our tests on over 100 crystals, our DFT code's and VASP's mean charges of an element differed by 0.01 e in the median, and by about 0.3 e at most, in perchlorates, where our DFT code's match a calculation with all the electrons."}, "notes": ["Sites are numbered by element in the order of the structure's list, and are given only where an element's atoms differ by 0.05 e or more.", "A Bader charge is not an oxidation state: in a salt it's usually smaller, and in an alloy it also counts how the atoms share the space.", "Our own script averages the atoms' charges, and gives any maximum of the density on a bond between two like atoms of a non-metal or metalloid to those atoms.", "The values leave out spin–orbit coupling.", "The remaining notes are on the crystal's structure and ground state.", "The gap in r²SCAN+rVV10 is typically 20 to 30% too narrow, by our tests.", "With spin–orbit coupling a gap in r²SCAN+rVV10 is usually too narrow, so it needn't be nearer the real one than the gap without."], "values": {"mean_charges_e": {"K": 0.79, "La": 1.74, "Sb": 0.76, "Te": -1.02}, "charges_of_unlike_sites_e": {"Te1": -1.11, "Te2": -0.93}, "mean_basin_volumes_Å3": {"K": 22.7, "La": 23.7, "Sb": 25.9, "Te": 50.0}}, "structure": {"cell": {"a": 7.971, "b": 4.571, "c": 8.514, "beta": 108.01}, "sites": [["K", "1a", 0, 0, 0], ["K", "1e", 0.5, 0.5, 0], ["La", "1f", 0, 0.5, 0.5], ["Sb", "1g", 0.5, 0, 0.5], ["Te", "2m", 0.2501, 0, 0.7173], ["Te", "2n", 0.2731, 0.5, 0.2882]], "relaxed_in": "r²SCAN+rVV10", "starting_structure": "a calculated one from the Alexandria database"}, "ground_state": {"method": "r²SCAN+rVV10", "program": "our DFT code", "energy_above_hull_meV_per_atom": 17, "magnetic_order": "none"}, "run_times": {"this_property": ["Our DFT code, r²SCAN+rVV10 single point with Bader charges (8 atoms, 140 k-points): 22 s on 4 vCPUs (Intel Xeon)."]}}